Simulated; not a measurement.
{"formula": "Cs2NaAsCl6", "space_group": "Fm-3m", "property": "orbital make-up of the electronic states", "method": {"name": "r²SCAN+rVV10, with Löwdin's projections of the states", "program": "our DFT code", "known_error": "In our tests on 61 crystals, our DFT code and VASP agreed within 0.05 eV on a centre and 1 point on a share nine times in ten, but another choice of orbitals often changes a share by 10 to 60% of itself, and typically moves a centre by 0.1 eV, or by 0.3 for an early metal's d and 0.7 for a metal's p."}, "notes": ["Our DFT code projects the states on free atoms' orbitals, made orthogonal by Löwdin's method, and our own script averages over energy, so counts and shares are approximate.", "A shell's centre is the mean energy of the middle 80% of its filled states, over all its element's atoms, and its marks are the means around their 10% and 90% points. Its count includes its share of the bonds, so a formally empty shell has one too.", "Energies are from the valence-band top, and states are counted down to −17 eV. A shell may have gaps between its marks, so its centre is a mean and needn't be a level. Weight in a distant band can pull a mark far out, and the centre too.", "The shares of the highest filled and the lowest empty state are means over any states that are degenerate with them. Those within 0.3 eV can differ, since a flatter band nearby can outweigh that state.", "The rest of the states lies in shells that aren't named, such as most elements' outer s, or in no orbital, as between the atoms. Most metals' empty p shells aren't projected on, so their neighbours' counts and shares take in part of that weight.", "The empty d shell of Cs isn't projected on, so the other atoms' shares take in part of that weight.", "These states are calculated without spin–orbit coupling, which would split Cs 5p.", "The remaining notes are on the crystal's structure and ground state.", "The gap of a halide in r²SCAN+rVV10 is typically 25 to 35% too narrow, by our tests."], "values": {"filled_shells": {"Cs 5p": {"electrons_per_atom": 6.0, "centre_eV": -6.49, "lower_mark_eV": -6.6, "upper_mark_eV": -6.3}, "As 4s": {"electrons_per_atom": 2.0, "centre_eV": -8.93, "lower_mark_eV": -15.2, "upper_mark_eV": -0.2}, "As 4p": {"electrons_per_atom": 2.2, "centre_eV": null, "lower_mark_eV": null, "upper_mark_eV": -4.0}, "Cl 3p": {"electrons_per_atom": 5.6, "centre_eV": -1.83, "lower_mark_eV": -3.8, "upper_mark_eV": -0.9}}, "shares_within_0.3_eV_of_the_valence_band_top_percent": {"Cl 3p": 78, "As 4s": 20, "the rest": 2}, "shares_within_0.3_eV_of_the_conduction_band_bottom_percent": {"As 4p": 56, "Cl 3p": 21, "the rest": 24}, "shares_of_the_highest_filled_state_percent": {"Cl 3p": 78, "As 4s": 20, "the rest": 1}, "shares_of_the_lowest_empty_state_percent": {"As 4p": 56, "Cl 3p": 17, "the rest": 28}}, "structure": {"cell": {"a": 10.423}, "sites": [["Cs", "8c", 0.25, 0.25, 0.25], ["Na", "4a", 0, 0, 0], ["As", "4b", 0.5, 0.5, 0.5], ["Cl", "24e", 0.2608, 0, 0]], "relaxed_in": "r²SCAN+rVV10", "starting_structure": "a calculated one from the Open Quantum Materials Database"}, "ground_state": {"method": "r²SCAN+rVV10", "program": "our DFT code", "energy_above_hull_meV_per_atom": 11, "magnetic_order": "none"}, "notes_on_the_results": {"notes": ["Part of As 4p lies far down, among the s bands, which pull its lower mark down to −14.3 eV, and can pull its centre too, which comes out at −5.34 eV, so neither is given as a value.", "The highest energy at which Cs 5p holds most of the states is −6.36 eV, and the next band begins 1.80 eV above that."]}, "run_times": {"this_property": ["Our DFT code, r²SCAN+rVV10 single point with density of states (10 atoms, 4×4×4 k-mesh, 9×9×9 k-mesh for the density of states): 15 s on 16 vCPUs (Intel Xeon)."]}}